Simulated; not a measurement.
{"property": "charge levels of a point defect", "host": "wurtzite GaN", "formula": "GaN", "space_group": "P6_3mc", "defect": "Hf on a site of Ga", "symbol": "Hf_Ga", "method": "The defects' values and the gaps are calculated by DFT, and not measured. The main ones are the hybrid HSE06's, with r²SCAN's beside them where those were obtained. The program is the DFT code, a plane-wave PAW code, at 420 eV, with one mean-value k-point in each supercell. In every functional the cell is held at r²SCAN's lattice, and the host's sites and the distances between them are r²SCAN's. At each charge r²SCAN relaxed many starts in the small cell (sites, bonds made or broken, spins and random moves), and the best of those in the main cell. HSE06 then relaxed the best few at the charges that might be stable, with further starts where a carrier might settle on one atom. Charged cells have Kumagai and Oba's correction (Phys. Rev. B 89, 195205), by our own code, with the static permittivity. Band edges are the perfect crystal's in the same functional, a hybrid's from a coarse mesh plus r²SCAN's change to a fine one, and they aren't shifted to the measured gap. As a check of the size, r²SCAN's lowest structures were relaxed again in the large cell. There is no spin–orbit coupling, dispersion term or vibrational energy. Each run's spin is collinear and fixed. Open shells with no net spin were tried only on dangling bonds in a covalent crystal, or where some moments had turned over by themselves. Holes on separate anions were mostly tried only with parallel spins, so their net spin is undecided.", "known_error": "Against 60 measured levels of pairs, most of them in Si and none a deep one in an oxide, this method's HSE06 missed by 0.09 eV on average and by at most 0.42, so close levels or spins may be in the wrong order, and 14 of the 60 came out metastable or at or beyond a band's edge. Against 18 measured binding energies HSE06 missed by 0.21 eV on average and by at most 0.74, nearly always binding too strongly. Other functionals' values weren't checked against measurements. Levels in wide-gap oxides and nitrides are probably less sure, since they move with the share of exact exchange. The large cell moved about 95% of r²SCAN's levels and bindings by 0.09 eV or less, though it tends to move a layered host's further. Searching 61 defects again, with three times the random moves, found a lower state in HSE06 for 5 of them, by 0.2 to 0.5 eV, and at 7 of 183 stable charges.", "definitions": "Each charge has the lowest sites, shape and spin that were found for it, so a level may join states on unlike sites. Levels are thermodynamic. Stable charges, structures and unlabelled values are HSE06's. A level at or just beyond an edge is of a localised state, and may lie inside the real gap, above all where HSE06's is too narrow. Another functional's values are for the same charges, from its own valence band, and may lie outside its own gap. They're left out where no such state was obtained in it, or its lowest isn't counted. A state isn't counted if a carrier has over 30% of its weight spread on the far half of the atoms, so shallow, hydrogen-like levels are missing, and such a donor or acceptor shows as charged across the gap. Nor is one in which the host breaks down at an extreme charge, by joining its anions with more holes than the parts bring or by further atoms leaving their sites, though most that have a milder charge's shape do count, as do most pairs with v_O at +2. Such states weren't searched in full. A state's energy is its cell's less the perfect cell's, with its electrons exchanged at the valence band's top and no reservoir for its atoms. Its nearest atoms are in Å from its middle. An atom's moment is the spin in its share of the cell, which can be a neighbour's dangling bond's. A small v is a vacancy.", "notes_with_values_in_HSE06_unless_they_name_another_method": [], "band_gap_eV": {"HSE06": 3.2, "r2SCAN": 2.35}, "stable_charges_in_HSE06": [1], "charge_transition_levels": [], "states": [{"method": "HSE06", "charge": 1, "stable_for_fermi_levels_eV": [0.0, 3.2], "net_spin_μB": 0, "structure": "One Hf lies on a 4-fold site of Ga, with 4 N at 2.03 to 2.04 Å.", "energy_eV": {"HSE06": -11941.798}, "of_which_Kumagai_Oba_correction_eV": 0.325, "nearest_atoms": ["Hf 0.00 0.00 0.00", "N 0.00 1.94 -0.62", "N 1.68 -0.97 -0.62", "N -1.68 -0.97 -0.62", "N 0.00 0.00 2.04"]}], "search": {"charges_tried": [-1, 0, 1, 2, 3], "r2SCAN_relaxations_in_the_small_cell": 284, "r2SCAN_relaxations_in_the_main_cell": 9, "HSE06_relaxations": 1}, "host_crystal": {"lattice": "relaxed in r²SCAN", "primitive_cell_Å": ["3.1830 0.0000 0.0000", "-1.5915 2.7566 0.0000", "0.0000 0.0000 5.1833"], "atoms_Å": ["Ga 0.0000 1.8377 0.0001", "Ga 1.5915 0.9189 2.5917", "N 0.0000 1.8377 1.9530", "N 1.5915 0.9189 4.5447"], "static_permittivity_in_r2SCAN_xx_yy_zz": [9.6, 9.6, 10.6], "supercells": {"small": {"atoms": 72, "nearest_image_Å": 9.9}, "main": {"atoms": 156, "nearest_image_Å": 12.6, "matrix": [[3, -1, 1], [-2, -3, 2], [1, -2, -2]], "k_point": [0.23, 0.27, 0.25]}, "large": {"atoms": 312, "nearest_image_Å": 16.4}}}, "run_times": ["search of many r²SCAN relaxations, four at a time, in the small cell, 5 runs (72 atoms): 313 to 1,890 s each on 16 vCPUs (AMD EPYC).", "r²SCAN relaxation, in the main cell, 10 runs: 49 to 193 s each on 8 vCPUs (AMD EPYC).", "HSE06 band edges, in the primitive cell (4 atoms): 11 s on 32 vCPUs (AMD EPYC).", "r²SCAN band edges, in the primitive cell, 2 runs (4 atoms): 6 to 9 s each on 32 vCPUs (AMD EPYC).", "HSE06 relaxation, in the main cell, 2 runs: 6 s each on one H100.", "r²SCAN relaxation, in the large cell: 58 s on 32 vCPUs (AMD EPYC).", "r²SCAN relaxation, in the large cell: 5 s on one H100."]}